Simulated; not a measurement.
{"material": "amorphous CaO on GaSb", "family": "amorphous insulators on silicon, germanium and other cubic channels", "design": {"channel": "GaSb", "host": "Ca", "guest": null, "share": 0.1, "nitrogen": 0}, "what": "one periodic stack of amorphous CaO and GaSb(001), with two interfaces", "formula": "Ca84Ga48O96Sb40", "method": "A stack is periodic, with two abrupt interfaces on GaSb(001), and has no native oxide, interlayer, hydrogen or fixed charge. Both of the channel's faces end in Ga. The insulator has just enough extra anions to take the electrons of the faces' cut bonds. The insulator was melted and quenched between the faces by the learned potential PET-MAD, with every mass set to 25 u, under restraints that keep the channel whole, its back bonds free of anions, the anions apart and the film unpolarised. Then r²SCAN relaxed it for up to about eight steps at one k-point, with the channel's inner planes held, and lined up the two sides by the potentials at their atoms. The insulator's edges are medians over 6 cells of the glass alone, which PET-MAD quenched and r²SCAN relaxed. They are from PBE0 with 1/ε∞ of exact exchange, in one snapshot of PET-MAD's zero-point and 300 K vibrations. The channel's edges are HSE06's at r²SCAN's lattice, with the valence edge raised as spin–orbit coupling raises r²SCAN's. The code is our DFT code, but for the channel's lattice and spin–orbit shift and the glass's ε∞, which are VASP's.", "check_against_measurements": {"summary": "This method failed its check, against internal photoemission from one group on 12 channels and photoemission from seven groups on silicon. Between channels, a change in the insulator's conduction edge over the channel's valence edge was 0.68 eV off (root mean square), where 0.5 was allowed and predicting no change gives 0.70. A change of insulator was 0.69 eV off for electrons, against 0.64, and 0.87 for holes, against 0.92. Without silica, both were about twice as far off as predicting no change. Against internal photoemission, the conduction edges of insulators other than silica lay 0.5 eV too low on silicon, on average, and 0.5 eV too high on germanium. Barriers for holes were 0.7 eV too high on average, and Al₂O₃'s and HfO₂'s on silicon 0.9 to 2.3 eV too high. Nine of the alloy channels weren't compared, SiGe among them. The channel's gap, which the barrier for electrons subtracts, is unchecked, as are the density, the permittivity and the bonds.", "properties": {}}, "caveats": ["The potential feels no long-range field, and it sets where the ions near the interface end up, and so the interface's dipole. Melting eight pairs again in r²SCAN moved their mean barriers by up to 0.7 eV, and the standard errors leave that out.", "A stack has a gap if r²SCAN gives it over 0.3 eV at its one k-point. The others are averaged in, and the mean is unsound if they are the majority.", "By our own rule, a cell is partly crystallised if its cations' strongest Bragg peak is over half a perfect crystal's. Glassy ones have 0.15 to 0.4 of it, and some lie between.", "The hybrid's gaps of these glasses can miss those of real films by about 2 eV either way. Silica's is 9.9 eV against a measured 8.9 (Afanas'ev and Stesmans, 2000)."], "this_stack": {"electron_barrier_ev": 1.682, "hole_barrier_ev": 2.57, "r2scan_gap_at_one_k_point_ev": 1.151}, "mean_of_all_stacks": {"electron_barrier_ev": 1.377, "hole_barrier_ev": 2.875, "percent_with_a_gap": 100.0}, "partly_crystallised": false, "strongest_bragg_peak_of_the_cations": 0.307, "mean_atom_of_the_channel_faces": {"bonds_to_insulator_anions": 2.062, "bonds_to_insulator_cations": 0.125, "bonds_along_the_face": 0.0, "share_with_under_four_bonds": 0.0}, "largest_force_left_ev_angstrom": 0.184, "quench_ps": 14.1, "structure_from_learned_potential": {"lattice_angstrom": [[12.272, 0.0, 0.0], [0.0, 12.272, 0.0], [0.0, 0.0, 42.185]], "sites_fractional": [["Ga", 0.9738, 0.9866, 0.3611], ["Ga", 0.2941, 0.2826, 0.3619], ["Ga", 0.975, 0.4569, 0.3622], ["Ga", 0.2815, 0.7718, 0.3663], ["Ga", 0.4744, 0.9721, 0.3627], ["Ga", 0.7652, 0.2747, 0.3552], ["Ga", 0.4877, 0.4941, 0.3682], ["Ga", 0.8105, 0.765, 0.3719], ["Sb", 0.1329, 0.3731, 0.3257], ["Sb", 0.382, 0.1254, 0.3264], ["Sb", 0.1265, 0.8736, 0.3284], ["Sb", 0.377, 0.6261, 0.3296], ["Sb", 0.6218, 0.3927, 0.3262], ["Sb", 0.8706, 0.1228, 0.323], ["Sb", 0.6314, 0.8589, 0.3324], ["Sb", 0.883, 0.6215, 0.3292], ["Ga", 0.0039, 0.2495, 0.2898], ["Ga", 0.248, 0.0017, 0.2913], ["Ga", 0.0034, 0.7499, 0.2912], ["Ga", 0.2524, 0.5051, 0.2908], ["Ga", 0.505, 0.2532, 0.2907], ["Ga", 0.7408, 0.9906, 0.2913], ["Ga", 0.5025, 0.7495, 0.2922], ["Ga", 0.7527, 0.5072, 0.2904], ["Sb", 0.125, 0.125, 0.2545], ["Sb", 0.375, 0.375, 0.2545], ["Sb", 0.125, 0.625, 0.2545], ["Sb", 0.375, 0.875, 0.2545], ["Sb", 0.625, 0.125, 0.2545], ["Sb", 0.875, 0.375, 0.2545], ["Sb", 0.625, 0.625, 0.2545], ["Sb", 0.875, 0.875, 0.2545], ["Ga", 0.0, 0.0, 0.2182], ["Ga", 0.25, 0.25, 0.2182], ["Ga", 0.0, 0.5, 0.2182], ["Ga", 0.25, 0.75, 0.2182], ["Ga", 0.5, 0.0, 0.2182], ["Ga", 0.75, 0.25, 0.2182], ["Ga", 0.5, 0.5, 0.2182], ["Ga", 0.75, 0.75, 0.2182], ["Sb", 0.125, 0.375, 0.1818], ["Sb", 0.375, 0.125, 0.1818], ["Sb", 0.125, 0.875, 0.1818], ["Sb", 0.375, 0.625, 0.1818], ["Sb", 0.625, 0.375, 0.1818], ["Sb", 0.875, 0.125, 0.1818], ["Sb", 0.625, 0.875, 0.1818], ["Sb", 0.875, 0.625, 0.1818], ["Ga", 0.0, 0.25, 0.1455], ["Ga", 0.25, 0.0, 0.1455], ["Ga", 0.0, 0.75, 0.1455], ["Ga", 0.25, 0.5, 0.1455], ["Ga", 0.5, 0.25, 0.1455], ["Ga", 0.75, 0.0, 0.1455], ["Ga", 0.5, 0.75, 0.1455], ["Ga", 0.75, 0.5, 0.1455], ["Sb", 0.125, 0.125, 0.1091], ["Sb", 0.375, 0.375, 0.1091], ["Sb", 0.125, 0.625, 0.1091], ["Sb", 0.375, 0.875, 0.1091], ["Sb", 0.625, 0.125, 0.1091], ["Sb", 0.875, 0.375, 0.1091], ["Sb", 0.625, 0.625, 0.1091], ["Sb", 0.875, 0.875, 0.1091], ["Ga", 0.9955, 0.0006, 0.0735], ["Ga", 0.2522, 0.2515, 0.0732], ["Ga", 0.9901, 0.5083, 0.0721], ["Ga", 0.2546, 0.7474, 0.0717], ["Ga", 0.4977, 0.9997, 0.0731], ["Ga", 0.7444, 0.2593, 0.0727], ["Ga", 0.5005, 0.4968, 0.0707], ["Ga", 0.7585, 0.7471, 0.0716], ["Sb", 0.1281, 0.3843, 0.0391], ["Sb", 0.3793, 0.1291, 0.0363], ["Sb", 0.1161, 0.8695, 0.0383], ["Sb", 0.3831, 0.6253, 0.0319], ["Sb", 0.6313, 0.3824, 0.0308], ["Sb", 0.8696, 0.1322, 0.038], ["Sb", 0.628, 0.8791, 0.0373], ["Sb", 0.8636, 0.618, 0.0317], ["Ga", 0.0211, 0.2383, 0.0054], ["Ga", 0.2179, 0.0217, 0.0069], ["Ga", 0.0173, 0.7247, 0.9981], ["Ga", 0.226, 0.5229, 0.9983], ["Ga", 0.5268, 0.2323, 0.9955], ["Ga", 0.7236, 0.0296, 0.0015], ["Ga", 0.532, 0.7433, 0.9973], ["Ga", 0.6998, 0.5312, 0.982], ["O", 0.6466, 0.9035, 0.5467], ["O", 0.0144, 0.2451, 0.4387], ["Ca", 0.1241, 0.5432, 0.5045], ["Ca", 0.0886, 0.8652, 0.6803], ["Ca", 0.2499, 0.2563, 0.969], ["Ca", 0.4744, 0.0221, 0.5745], ["O", 0.6074, 0.1529, 0.8896], ["O", 0.7618, 0.7089, 0.8291], ["Ca", 0.8775, 0.8805, 0.4368], ["Ca", 0.7385, 0.0306, 0.5791], ["Ca", 0.494, 0.1544, 0.4905], ["O", 0.2397, 0.7751, 0.67], ["O", 0.2987, 0.6301, 0.8389], ["Ca", 0.6817, 0.2815, 0.5489], ["O", 0.4007, 0.0457, 0.9166], ["O", 0.2596, 0.6573, 0.7631], ["O", 0.0274, 0.7365, 0.7093], ["Ca", 0.9646, 0.0113, 0.5331], ["Ca", 0.7204, 0.0684, 0.9269], ["Ca", 0.5254, 0.9804, 0.885], ["Ca", 0.2687, 0.2179, 0.451], ["Ca", 0.5964, 0.7749, 0.5832], ["O", 0.9388, 0.6448, 0.5184], ["O", 0.0376, 0.7312, 0.8543], ["O", 0.0085, 0.7386, 0.7789], ["Ca", 0.6872, 0.769, 0.8731], ["Ca", 0.2159, 0.0205, 0.9199], ["O", 0.8479, 0.718, 0.4113], ["Ca", 0.3226, 0.771, 0.5672], ["O", 0.855, 0.9112, 0.3792], ["Ca", 0.0237, 0.821, 0.9057], ["O", 0.5345, 0.0341, 0.3989], ["O", 0.6427, 0.6718, 0.973], ["O", 0.6198, 0.1188, 0.9795], ["Ca", 0.8458, 0.7052, 0.6029], ["Ca", 0.7385, 0.54, 0.914], ["Ca", 0.6217, 0.5595, 0.5268], ["Ca", 0.924, 0.6484, 0.6741], ["Ca", 0.5068, 0.8582, 0.512], ["Ca", 0.2508, 0.0248, 0.5007], ["Ca", 0.1657, 0.403, 0.6656], ["Ca", 0.3126, 0.7486, 0.8795], ["Ca", 0.4621, 0.2787, 0.5949], ["Ca", 0.2378, 0.995, 0.5789], ["O", 0.9162, 0.8493, 0.5636], ["O", 0.8337, 0.5034, 0.9624], ["Ca", 0.0631, 0.2312, 0.389], ["O", 0.0763, 0.0768, 0.5787], ["O", 0.4156, 0.7641, 0.4657], ["Ca", 0.8386, 0.554, 0.4786], ["Ca", 0.2163, 0.4081, 0.9067], ["O", 0.0402, 0.0528, 0.3947], ["Ca", 0.789, 0.7765, 0.5267], ["Ca", 0.9386, 0.2137, 0.5861], ["O", 0.2383, 0.4049, 0.4668], ["Ca", 0.1267, 0.2644, 0.5213], ["Ca", 0.1415, 0.683, 0.6304], ["O", 0.0301, 0.2678, 0.6415], ["O", 0.5127, 0.3848, 0.5461], ["O", 0.6935, 0.2173, 0.3901], ["Ca", 0.6273, 0.3754, 0.4731], ["O", 0.7547, 0.4333, 0.5174], ["Ca", 0.2707, 0.7608, 0.9548], ["Ca", 0.9132, 0.7828, 0.8203], ["O", 0.0681, 0.6202, 0.4582], ["Ca", 0.6613, 0.6818, 0.6653], ["Ca", 0.2262, 0.7636, 0.4555], ["O", 0.8011, 0.5668, 0.6398], ["O", 0.6065, 0.6107, 0.8863], ["Ca", 0.944, 0.5785, 0.8754], ["Ca", 0.9058, 0.4841, 0.5488], ["O", 0.4735, 0.6816, 0.5435], ["O", 0.9728, 0.7932, 0.6404], ["Ca", 0.3264, 0.6601, 0.7064], ["O", 0.435, 0.2652, 0.9631], ["O", 0.0837, 0.3275, 0.5699], ["Ca", 0.729, 0.0375, 0.4904], ["Ca", 0.3872, 0.4424, 0.4351], ["O", 0.2416, 0.2236, 0.3982], ["O", 0.0193, 0.5804, 0.5857], ["O", 0.7965, 0.3929, 0.4541], ["O", 0.4812, 0.8126, 0.8748], ["Ca", 0.3637, 0.6347, 0.5044], ["Ca", 0.009, 0.2026, 0.9218], ["O", 0.1944, 0.2276, 0.9206], ["O", 0.1298, 0.6312, 0.9829], ["O", 0.2768, 0.5045, 0.5373], ["O", 0.0494, 0.4798, 0.9065], ["O", 0.8051, 0.9769, 0.9688], ["O", 0.0649, 0.8744, 0.4444], ["O", 0.6668, 0.2155, 0.4958], ["O", 0.2641, 0.963, 0.9699], ["Ca", 0.3873, 0.7769, 0.641], ["Ca", 0.063, 0.4206, 0.4481], ["O", 0.8249, 0.3671, 0.5864], ["Ca", 0.0152, 0.4888, 0.9562], ["Ca", 0.9465, 0.4448, 0.6237], ["Ca", 0.0162, 0.772, 0.4873], ["O", 0.4393, 0.8633, 0.598], ["Ca", 0.0549, 0.7275, 0.5562], ["O", 0.7182, 0.6324, 0.5685], ["Ca", 0.6821, 0.5486, 0.8365], ["Ca", 0.5597, 0.6496, 0.4508], ["O", 0.9455, 0.981, 0.6932], ["O", 0.5529, 0.9901, 0.4775], ["O", 0.4812, 0.5114, 0.4797], ["Ca", 0.1806, 0.2281, 0.6059], ["Ca", 0.0372, 0.6653, 0.4092], ["O", 0.6924, 0.6662, 0.4875], ["Ca", 0.512, 0.2202, 0.401], ["O", 0.3118, 0.1998, 0.5043], ["O", 0.5145, 0.5459, 0.4074], ["Ca", 0.3944, 0.5078, 0.6479], ["O", 0.37, 0.6378, 0.9214], ["O", 0.0806, 0.0972, 0.5008], ["O", 0.874, 0.9021, 0.4919], ["O", 0.4647, 0.2769, 0.4494], ["O", 0.8396, 0.7031, 0.905], ["Ca", 0.9324, 0.1339, 0.663], ["O", 0.788, 0.7628, 0.6961], ["O", 0.1862, 0.7287, 0.5102], ["O", 0.2009, 0.8361, 0.9118], ["O", 0.3393, 0.1352, 0.5934], ["Ca", 0.4448, 0.9944, 0.9642], ["Ca", 0.5246, 0.7333, 0.9217], ["O", 0.0041, 0.401, 0.5032], ["O", 0.2844, 0.4995, 0.6913], ["Ca", 0.7188, 0.0386, 0.3957], ["O", 0.6279, 0.4414, 0.9525], ["O", 0.5993, 0.1539, 0.5796], ["Ca", 0.0084, 0.0697, 0.453], ["Ca", 0.7927, 0.3204, 0.9627], ["Ca", 0.4468, 0.2217, 0.9097], ["Ca", 0.3735, 0.3778, 0.5095], ["O", 0.4055, 0.3681, 0.3795], ["O", 0.4533, 0.8133, 0.967], ["O", 0.2737, 0.3799, 0.6206], ["O", 0.0227, 0.0153, 0.9212], ["Ca", 0.9022, 0.8305, 0.7311], ["O", 0.8385, 0.1392, 0.5422], ["Ca", 0.4443, 0.5391, 0.8687], ["Ca", 0.0964, 0.6368, 0.7445], ["Ca", 0.6946, 0.4837, 0.6041], ["O", 0.045, 0.4873, 0.3983], ["O", 0.4777, 0.6634, 0.672], ["Ca", 0.7858, 0.7987, 0.9484], ["Ca", 0.1587, 0.7051, 0.8134], ["O", 0.7061, 0.8014, 0.6257], ["O", 0.9757, 0.7987, 0.9624], ["O", 0.3564, 0.941, 0.537], ["O", 0.5225, 0.4471, 0.614], ["Ca", 0.0012, 0.9294, 0.6036], ["Ca", 0.8554, 0.2926, 0.4976], ["Ca", 0.4446, 0.9341, 0.438], ["Ca", 0.4266, 0.5266, 0.5743], ["O", 0.2051, 0.749, 0.4024], ["Ca", 0.9887, 0.9801, 0.9705], ["O", 0.248, 0.4404, 0.9625], ["O", 0.8917, 0.3336, 0.3737], ["Ca", 0.3886, 0.5878, 0.796], ["Ca", 0.8348, 0.26, 0.4237], ["O", 0.3117, 0.6299, 0.6071], ["O", 0.8632, 0.0492, 0.6219], ["O", 0.2854, 0.0169, 0.4485], ["O", 0.3641, 0.8901, 0.3818], ["Ca", 0.1877, 0.9527, 0.4076], ["Ca", 0.8197, 0.895, 0.6583], ["Ca", 0.73, 0.2841, 0.8795], ["O", 0.0555, 0.5367, 0.6551], ["O", 0.3989, 0.3946, 0.899], ["Ca", 0.4385, 0.4677, 0.9451], ["O", 0.8175, 0.0635, 0.44], ["O", 0.5185, 0.5087, 0.821], ["O", 0.1163, 0.1268, 0.9909], ["O", 0.7924, 0.4527, 0.8699], ["O", 0.8217, 0.2235, 0.9199], ["Ca", 0.1806, 0.4781, 0.5838], ["O", 0.6632, 0.8947, 0.9147], ["O", 0.9798, 0.303, 0.9683], ["O", 0.1606, 0.8299, 0.5897]]}, "structure_after_r2scan": {"lattice_angstrom": [[12.272, 0.0, 0.0], [0.0, 12.272, 0.0], [0.0, 0.0, 42.185]], "sites_fractional": [["Ga", 0.967, 0.9871, 0.363], ["Ga", 0.2876, 0.2811, 0.363], ["Ga", 0.97, 0.4555, 0.3639], ["Ga", 0.2685, 0.7724, 0.368], ["Ga", 0.4663, 0.9702, 0.3648], ["Ga", 0.7594, 0.2711, 0.3564], ["Ga", 0.4823, 0.4917, 0.3706], ["Ga", 0.8007, 0.7688, 0.3726], ["Sb", 0.1294, 0.3748, 0.3268], ["Sb", 0.3794, 0.1252, 0.3273], ["Sb", 0.1205, 0.8755, 0.3293], ["Sb", 0.3723, 0.6266, 0.3318], ["Sb", 0.6193, 0.3935, 0.3275], ["Sb", 0.8683, 0.1231, 0.3235], ["Sb", 0.6249, 0.8595, 0.3334], ["Sb", 0.8796, 0.6225, 0.3305], ["Ga", 0.0034, 0.2492, 0.2903], ["Ga", 0.2464, 0.0009, 0.2917], ["Ga", 0.0017, 0.7479, 0.2917], ["Ga", 0.2519, 0.5052, 0.2915], ["Ga", 0.5045, 0.2529, 0.2913], ["Ga", 0.7392, 0.9893, 0.2918], ["Ga", 0.4996, 0.7465, 0.2929], ["Ga", 0.7518, 0.5067, 0.291], ["Sb", 0.125, 0.125, 0.2545], ["Sb", 0.375, 0.375, 0.2545], ["Sb", 0.125, 0.625, 0.2545], ["Sb", 0.375, 0.875, 0.2545], ["Sb", 0.625, 0.125, 0.2545], ["Sb", 0.875, 0.375, 0.2545], ["Sb", 0.625, 0.625, 0.2545], ["Sb", 0.875, 0.875, 0.2545], ["Ga", 0.0, 0.0, 0.2182], ["Ga", 0.25, 0.25, 0.2182], ["Ga", 0.0, 0.5, 0.2182], ["Ga", 0.25, 0.75, 0.2182], ["Ga", 0.5, 0.0, 0.2182], ["Ga", 0.75, 0.25, 0.2182], ["Ga", 0.5, 0.5, 0.2182], ["Ga", 0.75, 0.75, 0.2182], ["Sb", 0.125, 0.375, 0.1818], ["Sb", 0.375, 0.125, 0.1818], ["Sb", 0.125, 0.875, 0.1818], ["Sb", 0.375, 0.625, 0.1818], ["Sb", 0.625, 0.375, 0.1818], ["Sb", 0.875, 0.125, 0.1818], ["Sb", 0.625, 0.875, 0.1818], ["Sb", 0.875, 0.625, 0.1818], ["Ga", 0.0, 0.25, 0.1455], ["Ga", 0.25, 0.0, 0.1455], ["Ga", 0.0, 0.75, 0.1455], ["Ga", 0.25, 0.5, 0.1455], ["Ga", 0.5, 0.25, 0.1455], ["Ga", 0.75, 0.0, 0.1455], ["Ga", 0.5, 0.75, 0.1455], ["Ga", 0.75, 0.5, 0.1455], ["Sb", 0.125, 0.125, 0.1091], ["Sb", 0.375, 0.375, 0.1091], ["Sb", 0.125, 0.625, 0.1091], ["Sb", 0.375, 0.875, 0.1091], ["Sb", 0.625, 0.125, 0.1091], ["Sb", 0.875, 0.375, 0.1091], ["Sb", 0.625, 0.625, 0.1091], ["Sb", 0.875, 0.875, 0.1091], ["Ga", 0.996, 0.9991, 0.0732], ["Ga", 0.2533, 0.2511, 0.073], ["Ga", 0.9916, 0.5064, 0.0721], ["Ga", 0.2563, 0.7462, 0.0714], ["Ga", 0.4988, 0.9982, 0.0727], ["Ga", 0.7449, 0.2589, 0.072], ["Ga", 0.5012, 0.4954, 0.07], ["Ga", 0.7585, 0.7468, 0.0711], ["Sb", 0.1273, 0.3812, 0.0385], ["Sb", 0.3779, 0.1259, 0.0362], ["Sb", 0.1161, 0.8661, 0.0382], ["Sb", 0.3842, 0.6246, 0.0309], ["Sb", 0.6306, 0.379, 0.0301], ["Sb", 0.8689, 0.1283, 0.0373], ["Sb", 0.6262, 0.8754, 0.0363], ["Sb", 0.8657, 0.6157, 0.0318], ["Ga", 0.0226, 0.2321, 0.0046], ["Ga", 0.2193, 0.0157, 0.0059], ["Ga", 0.0189, 0.7222, 0.9972], ["Ga", 0.2257, 0.52, 0.9975], ["Ga", 0.5238, 0.2272, 0.9954], ["Ga", 0.7214, 0.0263, 0.0002], ["Ga", 0.5362, 0.738, 0.9942], ["Ga", 0.7077, 0.5266, 0.9817], ["O", 0.6191, 0.8931, 0.5493], ["O", 0.0101, 0.243, 0.4401], ["Ca", 0.1013, 0.5401, 0.5094], ["Ca", 0.0393, 0.8538, 0.6928], ["Ca", 0.2513, 0.2512, 0.9679], ["Ca", 0.4448, 0.0152, 0.5775], ["O", 0.6056, 0.1496, 0.8871], ["O", 0.7841, 0.7092, 0.8226], ["Ca", 0.8681, 0.8774, 0.4402], ["Ca", 0.712, 0.015, 0.5829], ["Ca", 0.4721, 0.1394, 0.4897], ["O", 0.1889, 0.7651, 0.6784], ["O", 0.3112, 0.5928, 0.839], ["Ca", 0.6587, 0.2675, 0.552], ["O", 0.4051, 0.0393, 0.9165], ["O", 0.2598, 0.6424, 0.7628], ["O", 0.9603, 0.746, 0.728], ["Ca", 0.9422, 0.0062, 0.5382], ["Ca", 0.7149, 0.0625, 0.924], ["Ca", 0.5163, 0.9764, 0.8801], ["Ca", 0.2561, 0.2161, 0.452], ["Ca", 0.5602, 0.7678, 0.5854], ["O", 0.9273, 0.6321, 0.5249], ["O", 0.0526, 0.6788, 0.8438], ["O", 0.0211, 0.5562, 0.7789], ["Ca", 0.7327, 0.7713, 0.8698], ["Ca", 0.2201, 0.0085, 0.9192], ["O", 0.8384, 0.7222, 0.4122], ["Ca", 0.2864, 0.7652, 0.5665], ["O", 0.8468, 0.914, 0.3807], ["Ca", 0.018, 0.8186, 0.9086], ["O", 0.5263, 0.029, 0.4015], ["O", 0.6541, 0.6687, 0.9735], ["O", 0.6158, 0.1135, 0.9788], ["Ca", 0.811, 0.697, 0.6082], ["Ca", 0.7372, 0.5441, 0.9129], ["Ca", 0.6015, 0.5442, 0.5312], ["Ca", 0.8673, 0.6485, 0.6857], ["Ca", 0.4794, 0.8499, 0.5143], ["Ca", 0.2276, 0.0226, 0.5026], ["Ca", 0.1208, 0.3963, 0.674], ["Ca", 0.2841, 0.7292, 0.8745], ["Ca", 0.4423, 0.2698, 0.5971], ["Ca", 0.2113, 0.9912, 0.5828], ["O", 0.8894, 0.8412, 0.57], ["O", 0.839, 0.4989, 0.9606], ["Ca", 0.0555, 0.2276, 0.3899], ["O", 0.0485, 0.0705, 0.5851], ["O", 0.3971, 0.7516, 0.469], ["Ca", 0.8252, 0.5343, 0.4864], ["Ca", 0.2248, 0.4046, 0.9053], ["O", 0.0318, 0.0493, 0.3978], ["Ca", 0.766, 0.7672, 0.5308], ["Ca", 0.9066, 0.2064, 0.5921], ["O", 0.2298, 0.4034, 0.4687], ["Ca", 0.106, 0.2633, 0.5249], ["Ca", 0.0904, 0.666, 0.6405], ["O", 0.9926, 0.2659, 0.6473], ["O", 0.4937, 0.3793, 0.551], ["O", 0.6876, 0.2141, 0.3917], ["Ca", 0.6096, 0.3615, 0.4757], ["O", 0.7401, 0.4177, 0.5233], ["Ca", 0.2787, 0.7492, 0.952], ["Ca", 0.9434, 0.6967, 0.8014], ["O", 0.0581, 0.6193, 0.4617], ["Ca", 0.614, 0.6901, 0.665], ["Ca", 0.2069, 0.7512, 0.4582], ["O", 0.7575, 0.5684, 0.6464], ["O", 0.6207, 0.6289, 0.8816], ["Ca", 0.9529, 0.5637, 0.8743], ["Ca", 0.8914, 0.4616, 0.5562], ["O", 0.4441, 0.6733, 0.5464], ["O", 0.9366, 0.7851, 0.6495], ["Ca", 0.3106, 0.664, 0.7103], ["O", 0.4363, 0.2652, 0.9625], ["O", 0.0473, 0.3252, 0.573], ["Ca", 0.7092, 0.0271, 0.4933], ["Ca", 0.3781, 0.436, 0.4368], ["O", 0.233, 0.2236, 0.3993], ["O", 0.9871, 0.5735, 0.5965], ["O", 0.7794, 0.3798, 0.4586], ["O", 0.4384, 0.8212, 0.8697], ["Ca", 0.3445, 0.6187, 0.5063], ["Ca", 0.013, 0.1987, 0.9198], ["O", 0.2004, 0.2221, 0.9192], ["O", 0.1286, 0.6271, 0.9815], ["O", 0.2525, 0.4869, 0.5411], ["O", 0.0538, 0.4619, 0.9054], ["O", 0.7982, 0.9728, 0.9665], ["O", 0.0551, 0.8732, 0.4503], ["O", 0.6409, 0.2025, 0.4998], ["O", 0.2679, 0.9555, 0.9694], ["Ca", 0.323, 0.7707, 0.6403], ["Ca", 0.0556, 0.418, 0.4506], ["O", 0.7955, 0.3622, 0.5943], ["Ca", 0.0206, 0.4789, 0.9553], ["Ca", 0.9059, 0.4433, 0.6334], ["Ca", 0.0006, 0.7654, 0.4928], ["O", 0.4006, 0.8571, 0.6003], ["Ca", 0.0263, 0.7176, 0.5643], ["O", 0.6831, 0.6233, 0.5743], ["Ca", 0.6938, 0.5542, 0.8336], ["Ca", 0.5483, 0.6391, 0.4549], ["O", 0.8951, 0.98, 0.6983], ["O", 0.5373, 0.9748, 0.4791], ["O", 0.4697, 0.4998, 0.4833], ["Ca", 0.1469, 0.226, 0.6107], ["Ca", 0.0215, 0.6616, 0.4116], ["O", 0.6794, 0.6499, 0.4927], ["Ca", 0.5033, 0.2158, 0.4018], ["O", 0.2932, 0.1945, 0.5059], ["O", 0.5073, 0.5398, 0.4105], ["Ca", 0.3487, 0.5036, 0.6509], ["O", 0.3715, 0.6287, 0.9173], ["O", 0.0559, 0.0956, 0.5056], ["O", 0.8546, 0.8899, 0.4965], ["O", 0.4514, 0.2694, 0.4506], ["O", 0.8555, 0.7024, 0.9045], ["Ca", 0.8954, 0.1318, 0.6681], ["O", 0.73, 0.7752, 0.6975], ["O", 0.1692, 0.7203, 0.5174], ["O", 0.1937, 0.8234, 0.9117], ["O", 0.3094, 0.1364, 0.5965], ["Ca", 0.4482, 0.9866, 0.9637], ["Ca", 0.5161, 0.7436, 0.9117], ["O", 0.9844, 0.3952, 0.5051], ["O", 0.2343, 0.5118, 0.6953], ["Ca", 0.711, 0.0367, 0.3986], ["O", 0.6315, 0.4434, 0.9511], ["O", 0.5739, 0.1426, 0.5839], ["Ca", 0.9963, 0.0698, 0.4557], ["Ca", 0.7947, 0.3164, 0.9598], ["Ca", 0.4473, 0.2157, 0.9093], ["Ca", 0.3569, 0.3678, 0.5122], ["O", 0.3996, 0.3656, 0.381], ["O", 0.4619, 0.8052, 0.9627], ["O", 0.2202, 0.3809, 0.6293], ["O", 0.0248, 0.0098, 0.9207], ["Ca", 0.8221, 0.8574, 0.7326], ["O", 0.8129, 0.131, 0.5471], ["Ca", 0.4561, 0.5306, 0.8668], ["Ca", 0.0939, 0.5989, 0.7344], ["Ca", 0.6582, 0.4759, 0.6093], ["O", 0.0325, 0.4854, 0.4014], ["O", 0.4339, 0.6666, 0.6699], ["Ca", 0.7822, 0.7943, 0.9483], ["Ca", 0.1629, 0.5858, 0.8099], ["O", 0.6736, 0.8063, 0.6259], ["O", 0.9705, 0.7991, 0.9628], ["O", 0.3291, 0.9378, 0.5392], ["O", 0.4825, 0.4385, 0.6189], ["Ca", 0.9773, 0.9215, 0.6103], ["Ca", 0.8371, 0.2792, 0.5011], ["Ca", 0.4306, 0.923, 0.439], ["Ca", 0.3969, 0.5214, 0.5774], ["O", 0.1905, 0.7503, 0.4045], ["Ca", 0.9838, 0.9813, 0.97], ["O", 0.2488, 0.4371, 0.9618], ["O", 0.8856, 0.3321, 0.3751], ["Ca", 0.4097, 0.6223, 0.7973], ["Ca", 0.8287, 0.2615, 0.4249], ["O", 0.2688, 0.6179, 0.6095], ["O", 0.8357, 0.0452, 0.6261], ["O", 0.2773, 0.0176, 0.4512], ["O", 0.3552, 0.8878, 0.3839], ["Ca", 0.1763, 0.9479, 0.411], ["Ca", 0.7818, 0.8965, 0.659], ["Ca", 0.729, 0.2809, 0.8783], ["O", 0.0013, 0.5336, 0.6713], ["O", 0.4082, 0.3884, 0.8979], ["Ca", 0.4426, 0.4644, 0.944], ["O", 0.808, 0.0615, 0.4441], ["O", 0.5323, 0.5225, 0.8175], ["O", 0.1181, 0.1215, 0.9899], ["O", 0.7901, 0.4513, 0.8697], ["O", 0.8223, 0.2152, 0.9176], ["Ca", 0.1509, 0.4743, 0.5887], ["O", 0.6619, 0.8887, 0.9079], ["O", 0.9802, 0.2935, 0.9671], ["O", 0.1345, 0.8265, 0.5956]]}, "definitions": "The barrier for holes is the channel's valence edge less the insulator's, and that for electrons is the insulator's conduction edge less the channel's. By our own rule, the glass's valence edge passes over one filled level for every 20 anions, which in oxides usually puts it 0.2 to 0.7 eV under the highest, and with nitrogen can put it further. Its conduction edge passes over up to as many empty levels that are spread over fewer than ten atoms.", "run_times": ["r²SCAN and HSE06 on the channel's crystal in our DFT code (8 atoms): 64 s on 16 vCPUs (AMD EPYC).", "melt, quench and vibrations of the glass with PET-MAD, 6 runs (112 atoms): 1,870 to 2,284 s each on 4 vCPUs (AMD EPYC).", "r²SCAN relaxation of the glass in our DFT code, 6 runs (112 atoms): 133 to 741 s each on 16 vCPUs (AMD EPYC).", "levels of the glass in our DFT code, once with HSE06 and twice with dielectric-dependent PBE0, 6 runs (112 atoms): 326 to 710 s each on 16 vCPUs (AMD EPYC, Intel Xeon).", "melt and quench of the insulator on the channel with PET-MAD, 10 runs (268 atoms): 1,091 to 1,712 s each on 16 vCPUs (AMD EPYC).", "r²SCAN relaxation of the stack in our DFT code, 10 runs (268 atoms): 513 to 1,572 s each on 16 vCPUs (AMD EPYC, Intel Xeon)."]}